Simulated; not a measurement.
{"formula": "ZrPdAuZn", "space_group": "F-43m", "property": "Mössbauer parameters", "of": {"nucleus": "197Au"}, "method": {"name": "r²SCAN", "program": "dft", "known_error": "In our tests on ten salts, and no alloy, its splittings missed the measured ones by 0.4 mm/s on average, and by as much where they were small."}, "notes": ["The parameters are for atoms at rest. They are calculated with harder PAW data than usual. Velocities are for the γ ray of 77.3 keV.", "The line was fitted to shifts from −1.47 to +2.45 mm/s, so one outside that range may be further off.", "The values leave out spin–orbit coupling."], "values": {"sites": {"Au": {"isomer_shift_mm_per_s": null, "quadrupole_splitting_mm_per_s": 0}}}, "structure": {"cell": {"a": 6.486}, "sites": [["Zr", "4a", 0, 0, 0], ["Pd", "4c", 0.25, 0.25, 0.25], ["Au", "4d", 0.75, 0.75, 0.75], ["Zn", "4b", 0.5, 0.5, 0.5]], "relaxed_in": "r²SCAN", "starting_structure": "a calculated one from the Open Quantum Materials Database"}, "ground_state": {"method": "r²SCAN", "program": "dft", "energy_above_hull_meV_per_atom": 75, "magnetic_order": "none"}, "notes_on_the_results": {"notes": ["At Au the isomer shift comes out as +5.21 mm/s.", "By Löwdin's projections, Au's d orbitals hold 9.58 electrons. These counts move charge from anions to cations, so they compare only between sites with like neighbours, and to about 0.03 electron.", "The isomer shift is against a source in Pt, from the density at the nucleus by a straight line that is fitted to the measured shifts of 12 sites. It misses those by nearly a fifth of their range, so the shift isn't given as a value."]}, "run_times": {"this_property": ["r²SCAN single point with electric field gradients, 2 runs (4 atoms, 800 eV cutoff): 73 s (18×18×18 k-mesh) and 2.5 min (24×24×24 k-mesh) on 4 vCPUs (Intel Xeon).", "r²SCAN single point (4 atoms, 15×15×15 k-mesh): 29 s on 4 vCPUs (Intel Xeon).", "Together these used 17 vCPU-minutes."]}}